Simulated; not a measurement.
{"formula": "HgInTeI", "space_group": "P3m1", "property": "relaxed structure and formation energy", "method": {"name": "r²SCAN+rVV10", "program": "dft", "known_error": "On layered crystals in our tests, it missed measured formation enthalpies by 0.08 eV per atom and volumes by 1.9% on average. Its competing phases and elements may have used any of our builds. Put on one zero, their energies agreed within 0.13 meV per atom in nine of ten, but about one magnetic run in fifty ended in another state."}, "notes": ["A learned potential took the relaxation's first steps, and DFT finished it. No distortion of lower symmetry was looked for, except any that an order of spins or orbitals brings, so the crystal may be unstable against one.", "The values with spin–orbit coupling rest on a further run, with no atom moved. All the others leave it out.", "The hull is built from a list of measured and predicted phases of these elements, in the same method. Most of those were relaxed by a learned potential and then loosely by DFT, which in a few left the potential's cell as it was.", "Our list of phases has no other structure of this formula, so none was compared.", "Without spin–orbit coupling, a narrow gap in r²SCAN+rVV10 of a compound of Sb, Te, Hg or Tl can be too wide as well as too narrow.", "With spin–orbit coupling a gap in r²SCAN+rVV10 is usually too narrow, so it needn't be nearer the real one than the gap without."], "values": {"formation_energy_eV_per_atom": -0.374, "energy_above_hull_meV_per_atom": 23, "cohesive_energy_eV_per_atom": 2.21, "band_gap_eV": 1.15, "gap_is_direct": true, "least_direct_gap_eV": 1.15, "density_g_per_cm3": 6.49, "volume_Å3_per_atom": 36.46, "magnetic_order": "none", "formation_energy_with_spin_orbit_eV_per_atom": -0.371, "band_gap_with_spin_orbit_eV": 1.0, "least_direct_gap_with_spin_orbit_eV": 1.01, "dimensions_of_bonding": 2, "is_polar": true, "nearest_neighbours_Å": {"Hg–In": 2.66, "In–Te": 2.84, "Hg–I": 3.02}, "neighbours": {"Hg": "1 In at 2.66 Å and 3 I at 3.02 Å [HgI₃, with angles of 91°]", "In": "1 Hg at 2.66 Å and 3 Te at 2.84 Å [InTe₃, with angles of 99°]", "Te": "3 In at 2.84 Å", "I": "3 Hg at 3.02 Å"}, "lowest_mixture_of_other_formulas": [{"formula": "InTeI", "space_group": "P2_1/c", "share_of_atoms": 0.75, "formation_energy_eV_per_atom": -0.529, "structure_is_from": "the Materials Project"}, {"formula": "Hg", "share_of_atoms": 0.25}], "energy_above_that_mixture_meV_per_atom": 23}, "structure": {"cell": {"a": 4.311, "c": 9.062}, "sites": [["Hg", "1a", 0, 0, 0], ["In", "1a", 0, 0, 0.2934], ["Te", "1b", "1/3", "2/3", 0.4434], ["I", "1c", "2/3", "1/3", 0.8116]], "relaxed_in": "r²SCAN+rVV10", "before_relaxation": {"source": "a calculated one from the Alexandria database", "space_group": "P3m1", "cell": {"a": 4.418, "c": 9.385}, "sites": [["Hg", "1a", 0, 0, 0], ["In", "1a", 0, 0, 0.2892], ["Te", "1b", "1/3", "2/3", 0.4328], ["I", "1c", "2/3", "1/3", 0.8205]]}}, "notes_on_the_results": {"notes": ["Through its 3 I, Hg shares corners with 6 Hg (Hg–I–Hg 91°). Through its 3 Te, In shares corners with 6 In (In–Te–In 99°).", "The strongest bonds, judged by their lengths, form layers, and the shortest contact between those is Te–I at 4.16 Å.", "The formation energy is relative to solid Hg, fcc In, trigonal Te and solid I₂.", "No moments survive from a start with parallel spins.", "The band gap is direct, at A."]}, "run_times": {"relaxation_and_ground_state": ["The learned potential PET-MAD, first guess at the structure, which DFT may not use (4 atoms): 11 s on 4 vCPUs (AMD EPYC).", "r²SCAN+rVV10 single point, 2 runs (4 atoms): 7 s (75 k-points) and 12 s (81 k-points, spin-polarised) on 4 vCPUs (Intel Xeon).", "r²SCAN+rVV10 relaxation, 2 runs (4 atoms): 17 s (81 k-points, 9 steps) and 25 s (300 k-points, 6 steps) on 4 vCPUs (Intel Xeon).", "r²SCAN+rVV10 single point with band energies, 3 runs (4 atoms, 81 k-points): from 8 s (bands at 3 k-points) to 14 s (bands at 68 k-points) on 4 vCPUs (Intel Xeon), summing to 30 s.", "r²SCAN+rVV10+SOC single point with band energies (4 atoms, 75 k-points, bands at 9 k-points): 15 s on 4 vCPUs (Intel Xeon).", "r²SCAN+rVV10+SOC single point with band energies (4 atoms, 75 k-points, with a search for the band edges over many further k-points): 8 s on 16 vCPUs (Intel Xeon).", "Together these used 9.9 vCPU-minutes."]}}